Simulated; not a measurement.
{"formula": "Sc4Pt3Ag", "space_group": "R-3m", "property": "orbital make-up of the electronic states", "method": {"name": "r²SCAN, with Löwdin's projections of the states", "program": "our DFT code", "known_error": "In our tests on 61 crystals, our DFT code and VASP agreed within 0.05 eV on a centre and 1 point on a share nine times in ten, but another choice of orbitals often changes a share by 10 to 60% of itself, and typically moves a centre by 0.1 eV, or by 0.3 for an early metal's d and 0.7 for a metal's p."}, "notes": ["Our DFT code projects the states on free atoms' orbitals, made orthogonal by Löwdin's method, and our own script averages over energy, so counts and shares are approximate.", "A shell's centre is the mean energy of the middle 80% of its filled states, over all its element's atoms, and its marks are the means around their 10% and 90% points. Its count includes its share of the bonds, so a formally empty shell has one too.", "Energies are from the Fermi level, and states are counted down to −12 eV, or −17 for Sc 3d. A shell may have gaps between its marks, so its centre is a mean and needn't be a level. Weight in a distant band can pull a mark far out, and the centre too.", "Densities of states are of both spins, and are converged to about 5%, except beside narrow peaks and in dips. Those at the Fermi level are averaged over about 0.1 eV, so beside a steep edge they take in its tail.", "The rest of the states lies in shells that aren't named, such as most elements' outer s, or in no orbital, as between the atoms. Most metals' empty p shells aren't projected on, so their neighbours' counts and shares take in part of that weight.", "The d shell of Sc is wide enough to take in part of the neighbours' states, so its weight in the filled states and at the Fermi level can be too high.", "These states are calculated without spin–orbit coupling, which would split Pt 5d."], "structure": {"cell": {"a": 4.679, "c": 22.976}, "sites": [["Sc", "6c", 0, 0, 0.1222], ["Sc", "6c", 0, 0, 0.3722], ["Pt", "3a", 0, 0, 0], ["Pt", "6c", 0, 0, 0.2472], ["Ag", "3b", 0, 0, 0.5]], "relaxed_in": "r²SCAN", "starting_structure": "a calculated one from the Alexandria database"}, "values": {"filled_shells": {"Sc 3d": {"electrons_per_atom": 1.8, "centre_eV": -2.78, "lower_mark_eV": -5.3, "upper_mark_eV": -0.4}, "Pt 5d": {"electrons_per_atom": 9.0, "centre_eV": -3.82, "lower_mark_eV": -4.9, "upper_mark_eV": -2.5}, "Ag 4d": {"electrons_per_atom": 9.7, "centre_eV": -5.65, "lower_mark_eV": -6.0, "upper_mark_eV": -4.3}}, "states_at_the_fermi_level_per_eV_per_atom": 0.6, "mean_states_per_eV_per_atom_in_ranges_from_the_fermi_level": {"−1.5 to 0 eV": 0.44, "−0.3 to 0 eV": 0.54, "0 to 0.3 eV": 0.72, "0 to 1.5 eV": 1.1}, "shares_at_the_fermi_level_percent": {"Sc 3d": 50, "Pt 5d": 17, "Ag 4d": 1, "the rest": 33}, "states_at_the_fermi_level_per_eV_per_atom_of_its_element": {"Sc 3d": 0.59, "Pt 5d": 0.26, "Ag 4d": 0.052}}, "ground_state": {"method": "r²SCAN", "program": "our DFT code", "energy_above_hull_meV_per_atom": 5, "magnetic_order": "none"}, "notes_on_the_results": {"notes": ["Within 1.5 eV of the Fermi level the density of states, per eV and atom and averaged over about 0.1 eV, is highest (1.62) at +1.20 eV. Within 1.5 eV of the Fermi level it is lowest (0.26) at the lower end of that range."]}, "run_times": {"this_property": ["Our DFT code, r²SCAN single point with density of states (8 atoms, 9×9×9 k-mesh, 17×17×17 k-mesh for the density of states): 33 s on 16 vCPUs (AMD EPYC)."]}}